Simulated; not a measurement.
{"formula": "LaMg", "space_group": "Pm-3m", "property": "relaxed structure and ground state", "method": {"name": "vdW-DF-cx", "program": "VASP 6.6.1", "in_general": "The crystal is relaxed with density functional theory in VASP, a plane-wave PAW code, using vdW-DF-cx, a nonlocal van der Waals functional, with spin. DFT starts from a learned potential's guess (PET-MAD or PET-OMat) where that lies near the starting structure, and from the starting structure too where the guess goes far. A few collinear magnetic orders are tried wherever a moment survives, and the relaxation keeps the starting symmetry unless such an order lowers it. All this is at 0 K, for perfectly ordered crystals, without zero-point energy, spin–orbit coupling or a Hubbard U. VASP gives the energies, forces and stresses, and our own optimiser moves the atoms and the cell, with the stress corrected for the finite cutoff."}, "values": {"volume_Å3_per_atom": 30.17, "density_g_per_cm3": 4.49, "formation_energy_eV_per_atom": -0.083, "band_gap_eV": 0.0, "magnetic_order": "none"}, "structure": {"cell": {"a": 3.922}, "sites": [["La", "1a", 0, 0, 0], ["Mg", "1b", 0.5, 0.5, 0.5]], "relaxed_in": "vdW-DF-cx", "starting_structure": "a measured one from the Crystallography Open Database", "before_relaxation": {"space_group": "Pm-3m", "cell": {"a": 3.97}, "sites": [["La", "1a", 0, 0, 0], ["Mg", "1b", 0.5, 0.5, 0.5]]}}, "measured": ["Measured at an unlisted temperature: a = 3.970 Å (Iandelli and Palenzona, Journal of the Less-Common Metals 9, 1, 1965; COD 1523871). The relaxed volume is 3.6% smaller."], "notes_on_the_results": {"notes": ["Relaxed LaMg: space group Pm-3m, 2 atoms in the primitive cell, 30.17 Å³ per atom, 4.49 g/cm³", "Neighbours: La has 8 Mg at 3.40 Å and 6 La at 3.92 Å. Mg has 8 La at 3.40 Å [cube]. The shortest Mg–Mg distance is 3.92 Å.", "Formation energy: −0.083 eV per atom, from double hcp La (space group P6_3/mmc) and hcp Mg (space group P6_3/mmc).", "Magnetism: no moments. No lower state came from starting with parallel spins.", "Band gap (vdW-DF-cx): none, so it is a metal. The density of states at the Fermi level, averaged over about 0.1 eV, is 1.06 per eV per atom."]}, "run_times": {"this_calculation": ["VASP, vdW-DF-cx single point, 3 runs (2 atoms, light settings): from 8 s (686 k-points) to 27 s (686 k-points, spin-polarised) on 16 vCPUs, summing to 47 s.", "The learned potential PET-OMat, finite-difference Hessian to precondition DFT's relaxation, 2 runs (2 atoms): 13 to 19 s each on 4 vCPUs (AMD EPYC).", "VASP, vdW-DF-cx relaxation, 2 runs (2 atoms, 3 steps): 45 s (2,048 k-points) and 3.0 min (686 k-points) on 16 vCPUs (Intel Xeon).", "VASP, vdW-DF-cx single point with band energies (2 atoms, 686 k-points, bands at 85 k-points): 48 s on 16 vCPUs (Intel Xeon).", "Together these used 87 vCPU-minutes."]}}